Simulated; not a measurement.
{"material": "amorphous SiO₂/largely crystalline HfO₂ with an oxide layer of 50% Ba and 50% Nd", "family": "dipole layers between amorphous silica and largely crystalline hafnia", "design": {"dopant": "Ba", "codopant": "Nd", "share": 50}, "added_cations_1e14_per_cm2": {"Ba": 3.63, "Nd": 3.63}, "method": "Learned potentials made this structure. NEP89 quenched the two films, and PET-MAD relaxed them, and then, with every mass set to 25 u, melted the middle of the stack at 5000 K, held it at 3200 K for 4.5 ps, cooled it to 1400 K in 9 ps and then to 100 K, and relaxed it. r²SCAN in our DFT code at 500 eV (PAW, Γ point, dipole correction) then relaxed it for up to 12 steps, towards 0.12 eV/Å. Atoms tagged 0 stayed where the potentials put them, and those tagged 2 moved as one body. The undoped stacks' and crystalline oxides' values were calculated beforehand in our DFT code, with the same PAW files. A threshold shift is the vacuum step of a blank, which is the same stack with a layer of HfO₂, less this stack's. The learned potential is poor for open 4f shells, so it melted La in place of Nd, and only the DFT relaxation tells the two apart. There Nd is trivalent, with its 4f electrons held in the core, so their levels are left out of the gap.", "check_against_measurements": "This method missed its check: for six elements, differences between mean shifts were 0.32 V off, where 0.25 was allowed and predicting no change gives 0.44. That supports a large change's direction, and not its size. The other quantities are unchecked. No measured shift was compared for Ba. No measured shift was compared for Nd.", "limits": "There is no silicon channel, gate metal or fixed charge, and the layer was put at the interface by hand. The potentials have no explicit long-range electrostatics. PET-MAD's energies favour large dipoles more than r²SCAN's do, so it probably exaggerates differences between layers. The slab's free faces can set its gap. The melt's height is fixed by an assumed volume for each oxide, which the added thickness mostly repeats.", "note": "This is one small glass. Its step scatters from glass to glass by 0.6 to 1.2 V, depending on the layer, so only the mean of many is a prediction. A state's shares are as our DFT code divides it among the atoms, and another division would give other shares.", "caution": "Some of these results are doubtful; see the notes after them.", "zero_of_the_shifts": "The blank only adds HfO₂ to HfO₂, which should shift nothing, yet its vacuum step lies 0.26 ± 0.05 V from that of the stack with no layer, for an unknown cause. So the zero of these shifts is unsure by about that much, and those from the blank were mostly more negative than the measured ones.", "threshold_shift_of_all_cells_V": {"mean": -1.04, "standard_error": 0.076, "cells": 128, "mean_from_the_stack_with_no_layer": -0.775}, "r2SCAN": {"vacuum_step_hafnia_less_silica_eV": -0.566, "slab_gap_eV": 3.833, "highest_filled_state_shares": {"Si": 0.01, "O": 0.92, "Hf": 0.0, "Ba": 0.05, "Nd": 0.02}, "lowest_empty_state_shares": {"Si": 0.21, "O": 0.64, "Hf": 0.08, "Ba": 0.03, "Nd": 0.04}, "threshold_shift_V": -1.456, "largest_force_left_eV_per_angstrom": 0.118, "dopants": {"Ba": {"effective_coordination_number": 5.13, "oxygen_bond_angstrom": 2.653, "share_of_its_oxygens_on_Si": 0.84, "share_of_its_oxygens_on_Hf": 0.26}, "Nd": {"effective_coordination_number": 5.49, "oxygen_bond_angstrom": 2.39, "share_of_its_oxygens_on_Si": 0.5, "share_of_its_oxygens_on_Hf": 0.5}}, "Si_O_Si_bridges": 40, "oxygens_on_one_Si": 16, "O_O_bonds": 0}, "structure_from_the_learned_potentials": {"cell_angstrom": [10.5, 10.5, 30.0], "elements": "Si O Si O Si O Si Si O O O Si O Si O O O Si O O O O Si O Si O O O O Si O O O O O O Si Si Si Si Si O O O O O Si O O O O O O O O O Si O O O Si Si O O O Si O Si O O Si Si O O Hf Hf O O Hf O Hf O O O O Hf Hf O Hf O Hf O O Hf O O O O O Hf O Hf O O O O Hf O O O O Hf O O Hf O O Hf Hf O O Hf O Hf Hf O Hf O O O Hf O O O Hf O O O O O O Hf Hf O Ba Nd O Nd O O O O Nd Ba O Ba O O O Ba O Nd", "tags": "010100001111110111111101100110010010111010000111100000100001010011010010121221122121122112221112211121211111221211112211122212121221221222121222111111111111111111", "positions_angstrom": [[3.743, 9.258, 7.505], [2.966, 2.452, 10.812], [0.996, 9.025, 6.664], [4.849, 0.548, 10.639], [5.669, 6.847, 7.671], [3.729, 0.395, 7.719], [1.188, 6.043, 6.344], [9.689, 3.949, 6.113], [0.234, 9.181, 13.272], [8.881, 6.543, 13.654], [5.486, 3.084, 11.319], [8.596, 0.23, 9.106], [9.793, 7.274, 16.084], [1.784, 1.342, 11.014], [6.398, 7.084, 9.096], [6.334, 7.257, 12.965], [1.455, 8.595, 10.92], [5.378, 1.558, 15.053], [0.365, 4.739, 10.131], [8.319, 9.065, 8.901], [5.904, 1.476, 13.402], [0.325, 2.043, 11.27], [3.985, 4.706, 6.466], [8.014, 2.439, 11.686], [1.643, 9.238, 12.463], [5.349, 4.508, 5.54], [6.988, 3.467, 7.374], [8.996, 0.26, 10.671], [3.958, 6.13, 16.112], [10.188, 5.199, 8.779], [9.614, 4.097, 7.74], [8.159, 9.08, 13.425], [8.946, 6.193, 9.063], [3.477, 3.138, 6.704], [2.073, 0.321, 12.265], [4.702, 2.614, 8.786], [6.578, 2.7, 12.478], [7.896, 7.531, 12.774], [4.576, 2.063, 10.362], [4.295, 1.884, 7.401], [9.332, 1.506, 11.632], [2.595, 9.152, 6.356], [4.532, 5.652, 7.716], [8.241, 4.316, 5.408], [0.747, 9.041, 8.274], [9.413, 0.987, 13.181], [8.718, 6.271, 15.349], [8.174, 7.607, 11.145], [4.459, 2.889, 15.319], [8.18, 1.117, 6.369], [0.695, 7.567, 5.997], [9.844, 1.242, 8.379], [0.072, 10.287, 6.176], [0.232, 5.026, 5.527], [1.798, 0.375, 9.715], [2.716, 5.594, 5.941], [6.854, 4.629, 6.222], [5.634, 1.477, 6.589], [7.288, 1.22, 8.78], [7.186, 6.594, 15.679], [9.772, 1.103, 6.727], [3.782, 7.271, 17.189], [5.046, 8.304, 7.169], [3.22, 8.6, 8.898], [6.997, 3.746, 13.631], [8.005, 7.482, 9.519], [6.85, 6.189, 6.732], [1.801, 9.271, 9.483], [0.929, 5.877, 7.955], [10.278, 2.436, 5.929], [9.469, 9.979, 13.892], [7.044, 1.832, 7.284], [1.557, 2.722, 18.644], [3.039, 3.098, 22.58], [5.539, 1.299, 19.283], [1.79, 6.59, 24.166], [5.893, 4.844, 24.59], [3.844, 6.666, 18.768], [2.623, 10.005, 20.447], [0.643, 4.84, 24.592], [1.79, 3.092, 24.166], [9.422, 8.364, 20.935], [8.288, 3.091, 22.58], [7.042, 1.306, 20.688], [2.452, 8.215, 16.948], [9.702, 8.34, 23.062], [7.04, 3.092, 24.166], [4.668, 0.083, 15.28], [2.726, 3.144, 20.35], [0.646, 8.34, 24.586], [4.452, 8.344, 23.062], [5.567, 10.094, 22.776], [4.181, 4.903, 20.919], [5.506, 4.853, 19.36], [3.913, 3.624, 18.71], [0.645, 1.342, 24.589], [8.287, 6.595, 22.579], [4.066, 9.968, 19.083], [4.492, 1.382, 17.55], [5.476, 8.349, 19.387], [3.086, 4.845, 24.538], [8.218, 6.575, 20.449], [0.316, 6.588, 22.776], [1.582, 10.344, 18.617], [4.213, 1.54, 20.781], [4.154, 8.263, 20.954], [8.113, 3.112, 20.448], [1.655, 8.201, 20.177], [0.318, 3.092, 22.776], [3.036, 10.091, 22.578], [9.365, 10.239, 18.796], [9.703, 4.84, 23.063], [2.193, 1.192, 16.332], [9.399, 4.781, 20.903], [3.378, 10.299, 17.025], [1.692, 4.323, 16.459], [8.337, 1.346, 24.538], [1.789, 10.09, 24.163], [8.147, 10.02, 20.466], [6.931, 4.828, 20.749], [6.952, 8.335, 20.732], [9.703, 1.343, 23.062], [5.894, 1.342, 24.591], [7.038, 6.593, 24.165], [0.193, 1.29, 19.271], [3.087, 8.342, 24.536], [2.725, 6.572, 20.553], [3.087, 1.344, 24.531], [6.614, 10.033, 18.888], [8.334, 4.843, 24.534], [4.452, 4.843, 23.063], [1.67, 4.955, 20.145], [8.338, 8.343, 24.538], [8.287, 10.094, 22.581], [3.008, 2.924, 16.888], [5.566, 3.093, 22.778], [3.037, 6.593, 22.579], [5.895, 8.345, 24.589], [9.516, 1.331, 20.937], [0.314, 10.091, 22.776], [9.332, 2.803, 18.742], [4.455, 1.342, 23.06], [7.041, 10.092, 24.167], [5.566, 6.594, 22.775], [7.27, 9.183, 16.323], [8.646, 2.553, 15.154], [3.464, 5.446, 13.076], [0.1, 4.67, 18.152], [2.736, 8.418, 13.234], [6.815, 1.591, 15.84], [1.654, 1.318, 20.747], [6.51, 3.115, 18.958], [0.16, 8.414, 18.147], [2.706, 5.288, 10.664], [6.492, 6.586, 18.959], [4.993, 9.518, 12.593], [9.416, 6.588, 18.846], [9.18, 4.716, 15.706], [9.388, 10.435, 15.413], [1.658, 6.361, 14.633], [4.951, 8.417, 17.254], [5.311, 5.439, 14.25]]}, "structure_after_r2SCAN": {"cell_angstrom": [10.5, 10.5, 30.0], "elements": "Si O Si O Si O Si Si O O O Si O Si O O O Si O O O O Si O Si O O O O Si O O O O O O Si Si Si Si Si O O O O O Si O O O O O O O O O Si O O O Si Si O O O Si O Si O O Si Si O O Hf Hf O O Hf O Hf O O O O Hf Hf O Hf O Hf O O Hf O O O O O Hf O Hf O O O O Hf O O O O Hf O O Hf O O Hf Hf O O Hf O Hf Hf O Hf O O O Hf O O O Hf O O O O O O Hf Hf O Ba Nd O Nd O O O O Nd Ba O Ba O O O Ba O Nd", "tags": "010100001111110111111101100110010010111010000111100000100001010011010010121221122121122112221112211121211111221211112211122212121221221222121222111111111111111111", "positions_angstrom": [[3.743, 9.258, 7.505], [2.975, 2.412, 10.793], [0.996, 9.025, 6.664], [4.838, 0.498, 10.492], [5.669, 6.847, 7.671], [3.729, 0.395, 7.719], [1.188, 6.043, 6.344], [9.689, 3.949, 6.113], [0.171, 9.178, 13.147], [8.796, 6.305, 13.286], [5.5, 3.038, 11.271], [8.6, 0.226, 9.088], [9.658, 7.08, 15.581], [1.788, 1.32, 11.017], [6.398, 7.084, 9.096], [6.282, 7.146, 12.713], [1.484, 8.588, 10.917], [5.228, 1.39, 14.675], [0.372, 4.71, 10.109], [8.314, 9.08, 8.789], [6.007, 1.27, 13.151], [0.331, 2.002, 11.309], [3.985, 4.706, 6.466], [8.044, 2.444, 11.528], [1.633, 9.24, 12.463], [5.349, 4.508, 5.54], [6.988, 3.467, 7.374], [9.017, 0.216, 10.644], [3.763, 5.902, 15.485], [10.188, 5.199, 8.779], [9.614, 4.097, 7.74], [8.122, 8.937, 13.309], [8.946, 6.193, 9.063], [3.477, 3.138, 6.704], [2.106, 0.298, 12.246], [4.702, 2.614, 8.786], [6.637, 2.593, 12.371], [7.848, 7.43, 12.578], [4.571, 2.025, 10.344], [4.295, 1.884, 7.401], [9.324, 1.479, 11.611], [2.595, 9.152, 6.356], [4.532, 5.652, 7.716], [8.241, 4.316, 5.408], [0.747, 9.041, 8.274], [9.259, 0.935, 13.156], [8.596, 6.002, 14.961], [8.198, 7.697, 11.016], [4.313, 2.748, 14.764], [8.18, 1.117, 6.369], [0.695, 7.567, 5.997], [9.844, 1.242, 8.379], [0.072, 10.287, 6.176], [0.232, 5.026, 5.527], [1.776, 0.373, 9.7], [2.716, 5.594, 5.941], [6.854, 4.629, 6.222], [5.634, 1.477, 6.589], [7.288, 1.22, 8.78], [7.052, 6.292, 15.266], [9.772, 1.103, 6.727], [3.512, 7.082, 16.506], [5.046, 8.304, 7.169], [3.22, 8.6, 8.898], [6.944, 3.581, 13.592], [8.018, 7.509, 9.431], [6.85, 6.189, 6.732], [1.799, 9.271, 9.488], [0.929, 5.877, 7.955], [10.278, 2.436, 5.929], [9.385, 9.899, 13.787], [7.044, 1.832, 7.284], [1.308, 2.557, 17.921], [2.81, 2.929, 21.812], [5.323, 1.127, 18.488], [1.561, 6.421, 23.398], [5.664, 4.675, 23.822], [3.638, 6.488, 18.08], [2.382, 9.81, 19.698], [0.414, 4.672, 23.824], [1.561, 2.923, 23.398], [9.171, 8.199, 20.188], [8.059, 2.922, 21.812], [6.799, 1.148, 19.933], [2.142, 7.958, 16.324], [9.473, 8.171, 22.294], [6.811, 2.923, 23.398], [4.455, -0.053, 14.735], [2.518, 2.962, 19.599], [0.417, 8.172, 23.818], [4.223, 8.175, 22.294], [5.338, 9.925, 22.008], [3.955, 4.734, 20.173], [5.261, 4.703, 18.601], [3.658, 3.531, 17.958], [0.416, 1.173, 23.821], [8.058, 6.426, 21.811], [3.826, 9.766, 18.363], [4.006, 1.238, 16.957], [5.206, 8.171, 18.674], [2.857, 4.676, 23.77], [7.956, 6.412, 19.687], [0.087, 6.42, 22.008], [1.35, 10.182, 17.848], [4.012, 1.403, 20.004], [3.892, 8.086, 20.222], [7.862, 2.939, 19.673], [1.406, 8.017, 19.412], [0.089, 2.923, 22.008], [2.808, 9.922, 21.81], [9.132, 10.047, 18.116], [9.474, 4.671, 22.295], [1.896, 1.05, 15.538], [9.171, 4.543, 20.08], [3.02, 10.127, 16.302], [1.448, 4.248, 15.832], [8.108, 1.177, 23.77], [1.56, 9.922, 23.395], [7.89, 9.843, 19.725], [6.687, 4.648, 19.998], [6.692, 8.163, 20.011], [9.474, 1.174, 22.294], [5.666, 1.173, 23.823], [6.81, 6.424, 23.397], [-0.03, 1.101, 18.509], [2.858, 8.173, 23.768], [2.471, 6.39, 19.814], [2.858, 1.175, 23.763], [6.358, 9.847, 18.177], [8.105, 4.674, 23.766], [4.223, 4.674, 22.295], [1.436, 4.77, 19.433], [8.109, 8.174, 23.77], [8.058, 9.925, 21.813], [2.705, 2.779, 16.183], [5.337, 2.924, 22.01], [2.808, 6.424, 21.811], [5.666, 8.176, 23.821], [9.282, 1.237, 20.154], [0.085, 9.922, 22.008], [9.062, 2.557, 17.776], [4.226, 1.173, 22.292], [6.812, 9.924, 23.399], [5.337, 6.425, 22.007], [7.034, 8.868, 15.815], [8.44, 2.271, 15.352], [3.466, 5.454, 12.516], [-0.116, 4.516, 17.544], [2.678, 8.423, 13.291], [6.483, 1.329, 15.714], [1.426, 1.124, 19.994], [6.273, 2.961, 18.186], [-0.068, 8.26, 17.45], [2.829, 5.145, 10.243], [6.274, 6.435, 18.225], [4.914, 9.336, 12.311], [9.206, 6.429, 18.161], [9.073, 4.497, 15.413], [9.279, 10.256, 15.333], [1.448, 6.076, 13.957], [4.661, 8.237, 16.53], [5.243, 5.279, 13.832]]}, "notes_on_the_results": {"known_limit": "Where our DFT code holds a lanthanide's 4f shell in the core, it uses pslibrary's PAW files with an added f projector. That projector was set by agreement with VASP, so a repeat in VASP isn't wholly independent. "}, "run_times": ["melt and quench of 2 cells with the learned potential PET-MAD, 64 runs (162 atoms): 2,136 to 4,537 s each on 4 vCPUs (AMD EPYC, Intel Xeon).", "r²SCAN relaxation in our DFT code, 128 runs (162 atoms): 134 to 1,223 s each on 16 vCPUs (AMD EPYC, Intel Xeon).", "HSE06 single point in our DFT code, 4 runs (162 atoms): 414 to 756 s each on 16 vCPUs (AMD EPYC, Intel Xeon)."]}